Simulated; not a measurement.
{"formula": "Sb3SeS3", "space_group": "P-1", "property": "electric field gradients and quadrupole couplings", "method": {"name": "r²SCAN+rVV10", "program": "dft", "known_error": "In our tests on 74 crystals, 83 quadrupole couplings of various elements lay typically 10% from the measured ones, and within 25% four times in five, though small ones can be far off."}, "notes": ["The gradients are for atoms at rest. Vzz is the tensor's principal value of largest size. A coupling is the size of eQVzz/h, for the isotope's tabulated quadrupole moment Q (Stone, IAEA, INDC(NDS)-0833, 2021). A site's number counts its element's sites in the structure's order.", "Spin–orbit coupling is left out, which can move the gradients at and beside Sb. In our tests it moved some heavy elements' by next to nothing, and Bi's in Bi₂Se₃ by over half."], "caution": "Some of these results are doubtful; see the notes after them.", "structure": {"cell": {"a": 6.264, "b": 7.832, "c": 8.248, "alpha": 88.68, "beta": 88.69, "gamma": 73.18}, "sites": [["Sb", "2i", 0.2327, 0.3054, 0.1444], ["Sb", "2i", 0.2638, 0.3205, 0.6832], ["Sb", "2i", 0.2583, 0.8072, 0.1735], ["Se", "2i", 0.2084, 0.0671, 0.3726], ["S", "2i", 0.1848, 0.5876, 0.368], ["S", "2i", 0.1859, 0.5831, 0.8612], ["S", "2i", 0.2046, 0.1036, 0.8916]], "relaxed_in": "r²SCAN+rVV10", "starting_structure": "a calculated one from the Alexandria database"}, "values": {"sites": {"Sb1": {"Vzz_1e21_V_per_m2": -19.9, "asymmetry": 0.64, "Vzz_axis": "at 41° to its shortest bond (to S)", "isotope": "121Sb", "quadrupole_coupling_size_MHz": 261, "highest_NQR_line_MHz": 73.2}, "Sb2": {"Vzz_1e21_V_per_m2": 16.3, "asymmetry": 0.08, "Vzz_axis": "at 44° to its shortest bond (to S)", "isotope": "121Sb", "quadrupole_coupling_size_MHz": 214, "highest_NQR_line_MHz": 64.1}, "Sb3": {"Vzz_1e21_V_per_m2": 11.3, "asymmetry": 0.71, "Vzz_axis": "at 37° to its shortest bond (to S)", "isotope": "121Sb", "quadrupole_coupling_size_MHz": 148, "highest_NQR_line_MHz": 41.2}, "Se": {"Vzz_1e21_V_per_m2": -35.9, "asymmetry": 0.25}, "S1": {"Vzz_1e21_V_per_m2": 7.25, "asymmetry": 0.86, "isotope": "33S", "quadrupole_coupling_size_MHz": 12.2, "highest_NQR_line_MHz": 6.79}, "S2": {"Vzz_1e21_V_per_m2": -12.0, "asymmetry": 0.63, "isotope": "33S", "quadrupole_coupling_size_MHz": 20.2, "highest_NQR_line_MHz": 10.7}, "S3": {"Vzz_1e21_V_per_m2": -6.97, "asymmetry": 0.87, "isotope": "33S", "quadrupole_coupling_size_MHz": 11.7, "highest_NQR_line_MHz": 6.55}}}, "ground_state": {"method": "r²SCAN+rVV10", "program": "dft", "energy_above_hull_meV_per_atom": 97, "magnetic_order": "none"}, "notes_on_the_results": {"notes": ["At Sb3, a coarser mesh of k-points changes the gradient by 8%.", "By Löwdin's projections, Sb1's p orbital along the axis of Vzz holds 0.92 electrons, and the two across it 0.75 each on average; Sb2's p orbital along the axis of Vzz holds 0.71 electrons, and the two across it 0.91 each on average; Sb3's p orbital along the axis of Vzz holds 0.76 electrons, and the two across it 0.92 each on average. These counts move charge from anions to cations, so they compare only between sites with like neighbours, and to about 0.03 electron. In our tests such counts followed large changes of a gradient, but not always those of about 10%.", "At Se, S1, S2 and S3, a coarser mesh of k-points may change the gradient by up to a quarter, or by 0.04 × 10²¹ V/m² where it is small.", "Where the asymmetry is near 1, Vzz's sign and axis say little."]}, "run_times": {"this_property": ["r²SCAN+rVV10 single point with electric field gradients, 2 runs (14 atoms): 20 s (240 k-points) and 35 s (504 k-points) on 16 vCPUs (AMD EPYC).", "r²SCAN+rVV10 single point (14 atoms, 240 k-points): 35 s on 16 vCPUs (AMD EPYC).", "Together these used 24 vCPU-minutes."]}}